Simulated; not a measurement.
{"formula": "LiLuPdSi", "space_group": "F-43m", "property": "relaxed structure and formation energy", "method": {"name": "r²SCAN", "program": "dft", "known_error": "On alloys and other crystals with few anions or none in our tests, it missed measured formation enthalpies by 0.05 eV per atom and volumes by 1.5% on average. Its competing phases and elements may have used any of our builds. Put on one zero, their energies agreed within 0.13 meV per atom in nine of ten, but about one magnetic run in fifty ended in another state."}, "notes": ["A learned potential took the relaxation's first steps, and DFT finished it. No distortion of lower symmetry was looked for, except any that an order of spins or orbitals brings, so the crystal may be unstable against one.", "The hull is built from a list of measured and predicted phases of these elements, in the same method. Most of those were relaxed by a learned potential and then loosely by DFT, which in a few left the potential's cell as it was.", "In our tests the cohesive energies of 22 transition metals missed by 0.4 eV per atom on average, and a compound carries its elements' errors in proportion.", "Our list of phases has no other structure of this formula, so none was compared.", "In an intermetallic compound, boride, carbide or silicide of a transition metal, the gap in r²SCAN can be too wide as well as too narrow."], "caution": "Some of these results are doubtful; see the notes after them.", "structure": {"cell": {"a": 6.331}, "sites": [["Li", "4a", 0, 0, 0], ["Lu", "4c", 0.25, 0.25, 0.25], ["Pd", "4b", 0.5, 0.5, 0.5], ["Si", "4d", 0.75, 0.75, 0.75]], "relaxed_in": "r²SCAN", "before_relaxation": {"source": "a calculated one from the Open Quantum Materials Database", "space_group": "F-43m", "cell": {"a": 6.354}, "sites": [["Li", "4a", 0, 0, 0], ["Lu", "4c", 0.25, 0.25, 0.25], ["Pd", "4b", 0.5, 0.5, 0.5], ["Si", "4d", 0.75, 0.75, 0.75]]}}, "values": {"formation_energy_eV_per_atom": -0.724, "energy_above_hull_meV_per_atom": 54, "cohesive_energy_eV_per_atom": 4.39, "band_gap_eV": 0.59, "gap_is_direct": false, "least_direct_gap_eV": 1.06, "density_g_per_cm3": 8.28, "volume_Å3_per_atom": 15.86, "magnetic_order": "none", "dimensions_of_bonding": 3, "is_polar": false, "nearest_neighbours_Å": {"Li–Lu": 2.74, "Li–Si": 2.74, "Lu–Pd": 2.74}, "neighbours": {"Li": "4 Si at 2.74 Å, 4 Lu at 2.74 Å and 6 Pd at 3.17 Å", "Lu": "4 Li at 2.74 Å, 4 Pd at 2.74 Å and 6 Si at 3.17 Å", "Pd": "4 Lu at 2.74 Å, 4 Si at 2.74 Å and 6 Li at 3.17 Å", "Si": "4 Li at 2.74 Å, 4 Pd at 2.74 Å and 6 Lu at 3.17 Å"}, "lowest_mixture_of_other_formulas": [{"formula": "LuPdSi", "space_group": "Pmmn", "share_of_atoms": 0.375, "formation_energy_eV_per_atom": -1.024, "structure_is_by_analogy": true}, {"formula": "Li3PdSi", "space_group": "P2_13", "share_of_atoms": 0.312, "formation_energy_eV_per_atom": -0.503, "structure_is_from": "our own calculations"}, {"formula": "LiLuSi", "space_group": "P-62m", "share_of_atoms": 0.188, "formation_energy_eV_per_atom": -0.626, "structure_is_by_analogy": true}, {"formula": "LuPd", "space_group": "Pnma", "share_of_atoms": 0.125, "formation_energy_eV_per_atom": -0.948, "structure_is_by_analogy": true}], "energy_above_that_mixture_meV_per_atom": 54}, "notes_on_the_results": {"notes": ["With a gap as narrow as this crystal's, r²SCAN can put the wrong valley lowest, as it does in Ge.", "The formation energy is relative to bcc Li, hcp Lu (ferromagnetic in r²SCAN, unlike the real metal; the moments lower that metal by about 25 meV per Lu atom), fcc Pd (ferromagnetic in r²SCAN, unlike the real metal; the moments lower that metal by about 10 meV per Pd atom) and diamond Si.", "The LuPd in the mixture lies 7 meV per atom below a measured form, which is in space group Pm-3m (COD 1523057).", "No moments survive from a start with parallel spins.", "The band gap is indirect, from a point near k = (0.22, 0.22, 0) to a point near k = (0.39, 0, 0). At their nearest, the two edges' k-points lie 0.28 Å⁻¹ apart. The least direct gap lies at a point near k = (0.24, 0.21, 0). Here k is in the reciprocal axes of the conventional cell."]}, "run_times": {"relaxation_and_ground_state": ["The learned potential PET-MAD, first guess at the structure, which DFT may not use (4 atoms): 13 s on 4 vCPUs (AMD EPYC).", "r²SCAN single point, 3 runs (4 atoms): from 6 s (9×9×9 k-mesh) to 8 s (864 k-points) on 4 vCPUs (Intel Xeon), summing to 21 s.", "r²SCAN relaxation (4 atoms, 7×7×7 k-mesh, 5 steps): 8 s on 4 vCPUs (Intel Xeon).", "r²SCAN single point with band energies, 4 runs (4 atoms, 7×7×7 k-mesh): from 6 s (bands at 10 k-points) to 8 s (bands at 25 k-points) on 4 vCPUs (Intel Xeon), summing to 29 s.", "Together these used 4.7 vCPU-minutes."]}}